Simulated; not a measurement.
{"formula": "SnVF4", "space_group": "C2/c", "property": "electric field gradients and quadrupole couplings", "method": {"name": "r²SCAN+U (U = 1 eV on V)", "program": "dft", "known_error": "In our tests on 74 crystals, none a known magnet or with a U, 83 quadrupole couplings lay typically 10% from the measured ones, but small ones can be far off, and in four salts with nearly degenerate d orbitals Fe's Mössbauer splittings were mostly 1.6 to 3 times too large."}, "notes": ["The gradients are for atoms at rest. Vzz is the tensor's principal value of largest size. A coupling is the size of eQVzz/h, for the isotope's tabulated quadrupole moment Q (Stone, IAEA, INDC(NDS)-0833, 2021). A site's number counts its element's sites in the structure's order.", "Spin–orbit coupling is left out, which can move the gradients at and beside Sn. In our tests it moved some heavy elements' by next to nothing, and Bi's in Bi₂Se₃ by over half.", "The gradients are those of the magnetic state, whose order, uneven filling of the orbitals or slight distortion can give a site a gradient or an asymmetry that the structure's symmetry forbids. Where it makes a site's atoms differ, the largest is given. An NQR line leaves out the hyperfine field of that order, which would split it.", "The remaining notes are on the crystal's structure and ground state.", "In our tests on five chlorides and bromides, the gap in r²SCAN with a U was up to 1.5 eV too narrow. We have tested no fluoride, whose gap may be several eV too narrow.", "r²SCAN+U can choose the wrong magnetic order, or give one to a crystal that really has none."], "values": {"sites": {"Sn": {"Vzz_1e21_V_per_m2": 6.91, "asymmetry": 0.42}, "V": {"Vzz_1e21_V_per_m2": -1.36, "asymmetry": 0.41, "Vzz_axis": "at 15° to its shortest bond (to F)", "isotope": "51V", "quadrupole_coupling_size_MHz": 1.71, "highest_NQR_line_MHz": 0.36}, "F1": {"Vzz_1e21_V_per_m2": -6.41, "asymmetry": 0.6}, "F2": {"Vzz_1e21_V_per_m2": -4.57, "asymmetry": 0.19}}}, "structure": {"cell": {"a": 7.306, "b": 11.229, "c": 5.229, "beta": 125.08}, "sites": [["Sn", "4e", 0, 0.1496, 0.25], ["V", "4e", 0, 0.5784, 0.25], ["F", "8f", 0.1511, 0.2871, 0.6437], ["F", "8f", 0.1977, 0.451, 0.2267]], "relaxed_in": "r²SCAN+U (U = 1 eV on V)", "starting_structure": "a calculated one from the Alexandria database"}, "ground_state": {"method": "r²SCAN+U", "program": "dft", "energy_above_hull_meV_per_atom": 106, "magnetic_order": "antiferromagnetic"}, "notes_on_the_results": {"notes": ["By Löwdin's projections, V's d orbitals hold 3.48 electrons, and dxy + dx²−y² − (dxz + dyz)/2 − dz² is +0.05, with z along the axis of Vzz. These counts move charge from anions to cations, so they compare only between sites with like neighbours, and to about 0.03 electron. A positive imbalance makes Vzz more positive, but uneven p orbitals, which aren't counted, often outweigh it."]}, "run_times": {"this_property": ["r²SCAN+U single point with electric field gradients (12 atoms, 224 k-points, spin-polarised): 24 s on 16 vCPUs (AMD EPYC).", "r²SCAN+U single point (12 atoms, 224 k-points, spin-polarised): 38 s on 16 vCPUs (AMD EPYC).", "Together these used 17 vCPU-minutes."]}}